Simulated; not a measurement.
{"step": "C2* → 2 C*", "face": "θ-CuAl₂(101)", "about": "Part of a network of reactions for the thermal atomic layer deposition of CuAl2 on itself. The slab was cut from the crystal at rev-vdW-DF2's lattice (a = 6.044, c = 4.870 Å), and is 6.3 Å thick, with its lowest 42% of atoms held and Al and Cu outermost. In rev-vdW-DF2 its surface energy is 20% above that of the lowest face that was tried, (001), at chemical potentials midway between those of the film's equilibria with its two neighbouring solids. In rev-vdW-DF2's tests of this slab with Cl, CO and an adatom, a finer k-mesh than the energies' moved an energy of adsorption by up to 0.03 eV (2.5%), a wider cell (where the site was the same) by 0.01 eV (1.1%), and more held layers by 0.11 eV (10.4%), where the percentages are of those energies' mean size. By rev-vdW-DF2's static energies this ending would take up more Al even at the film's Al-poor limit, so a lone fragment here binds to a face that would probably be partly covered. The film is taken to be this form of the crystal, though it may grow in another, or be amorphous.", "method": "Plane-wave PAW DFT in our DFT code. rev-vdW-DF2 made the structures and vibrations, from starts that learned potentials proposed, and r²SCAN+rVV10, optB88-vdW and RPBE are single points on those structures. optB88-vdW is close kin to rev-vdW-DF2, so their agreement shows little, and RPBE has no dispersion, so it binds large fragments too weakly. A star marks what is adsorbed. Each fragment is alone in its cell on a clean face, where a film that grows is crowded and rough. Energies are electronic, with no zero-point energy unless they say so. The slab is Al48Cu24, with its lowest 30 atoms held, in a cell of 1.41 nm² by 20 Å, with a dipole correction. Its k-mesh is 2×2 shifted for structures and 3×3 shifted for energies, which are extrapolated from a Gaussian smearing of 0.2 eV. Each energy had a search for lower electronic states. rev-vdW-DF2's also tested for a magnet, and the other methods have spin only where it found one. Wavenumbers are with the slab held still, so by the reduced mass the stretch of a bond to one of its atoms is too low, by up to about half where that atom is much the lighter. Reactants and products are each at their lowest found, and apart, from runs that aren't among those timed here. Atoms count as bonded within 1.22 times the sum of their covalent radii plus 0.1 Å, and hollows of different stacking aren't told apart.", "search": "The learned potential PET-MAD began 18 scans and 40 guesses with the bonds half made, and refined the lowest, which it also tried at 24 other places. Another learned potential climbed from 32 copies of the lowest tops. DFT tried 3 of the lowest paths, and a lower one may exist. Moves between sites and conformers are taken to be faster than the step. One calculator jumped between all these structures, which is the likely cause of any warning on its trajectory's energy.", "known_errors": ["Against 15 barriers of small molecules on Ru, Rh, Ir and NiAl, derived from measurements (three are those of functionals that match molecular beams, one of them RPBE), the mean absolute error was 0.41 eV (46% of the mean size) in rev-vdW-DF2, 0.50 (55%) in r²SCAN+rVV10, 0.35 (39%) in optB88-vdW and 0.16 (18%) in RPBE. On average rev-vdW-DF2 put the 7 from the gas 0.56 eV (77%) too low, the 5 splittings on the surface 0.29 eV (31%) too low and the 3 recombinations 0.28 eV (22%) too high. In rev-vdW-DF2, 29 differences between them of over 0.2 eV (0.87 on average) were 58% off, and 86% had the right sign. So rev-vdW-DF2 missed our pass mark (0.2 eV and 25%, with differences under 50% off and 85% right in sign). RPBE met it. Trends between faces are barely tested. No measured case had a halogen, a precursor or a large ligand, or was on Mo or a silicide.", "No measured case had B, Si, P, a bare cluster or a C–C scission, and the error in an energy of formation grows with each atom.", "A random 162 steps were searched again on PET-MAD alone, about three times as hard and from another seed. In rev-vdW-DF2 its top was over 0.1 eV lower (about 14% of a typical barrier) in 24, and that much higher in 11. Only 10 of the lower ones were converged saddles that lead to the products, and those were at most 0.5 eV lower.", "As a test of the program alone, VASP made r²SCAN+rVV10 single points on the same structures for 1099 steps of smaller fragments without spin. Its barriers differed from our DFT code's by a mean 0.004 eV (0.6% of their mean size), and by at most 0.03."], "outcome": "The top is a saddle that was converged on DFT's forces, with a negative curvature along its mode. DFT relaxations from its two sides gave the structures before and after it. Those could stop at 0.05 eV/Å, so either may be a shelf and no true minimum.", "top_above_the_reactants_eV": {"rev-vdW-DF2": 1.51, "r²SCAN+rVV10": 1.71, "optB88-vdW": 1.45, "RPBE": 1.6, "range": "0.26 eV, 17% of their mean size (0.26 eV without RPBE)"}, "reaction_energy_eV": {"rev-vdW-DF2": 0.2, "r²SCAN+rVV10": 0.33, "optB88-vdW": 0.16, "RPBE": 0.11, "range": "0.22 eV, 110% of their mean size (0.17 eV without RPBE)", "signs": "agree"}, "rates": {"about": "By transition-state theory, at kT/h over the highest in free energy of the top and the two sides, with no tunnelling, diffusion or count of equivalent paths. Where two fragments meet, a constant is per site, and is to be multiplied by both coverages. The adsorbate's atoms vibrate harmonically on a rigid slab, with imaginary modes and those under 50 cm⁻¹ raised to that, which understates the entropy of what is loosely bound.", "°C": [200, 300, 400], "forward": {"rev-vdW-DF2_zero_point_change_to_the_top_eV": -0.05, "rev-vdW-DF2_prefactor_over_the_top_at_300_°C_per_s": "4.4e+12", "log10_rate_constant_per_s": {"rev-vdW-DF2": [-3.0, -0.2, 1.7], "r²SCAN+rVV10": [-5.1, -1.9, 0.2], "optB88-vdW": [-2.4, 0.3, 2.1], "RPBE": [-3.9, -1.0, 1.1], "range": [2.7, 2.2, 1.9], "range_without_RPBE": [2.7, 2.2, 1.9]}}, "backward": {"rev-vdW-DF2_zero_point_change_to_the_top_eV": -0.03, "rev-vdW-DF2_prefactor_over_the_top_at_300_°C_per_s": "8.2e+12", "log10_rate_constant_per_s": {"rev-vdW-DF2": [-0.9, 1.6, 3.3], "r²SCAN+rVV10": [-1.6, 1.0, 2.8], "optB88-vdW": [-0.6, 1.8, 3.5], "RPBE": [-2.7, 0.1, 2.0], "range": [2.1, 1.7, 1.5], "range_without_RPBE": [1.0, 0.8, 0.7]}}}, "in_rev-vdW-DF2": {"apart": {"C2*": "C to 2 Al and 1 Cu; C to 3 Al", "C*": "C to 4 Al and 1 Cu"}, "along_the_path": {"before": {"eV_against_the_top_on_the_structures_mesh": -1.13, "parting_C1–C2_Å": 1.35, "bonded": "C to 3 Al; C to 3 Al and 1 Cu"}, "top": {"eV_against_the_top_on_the_structures_mesh": 0.0, "parting_C1–C2_Å": 2.15, "bonded": "C to 4 Al; C to 3 Al and 2 Cu"}, "after": {"eV_against_the_top_on_the_structures_mesh": -0.38, "parting_C1–C2_Å": 2.84, "bonded": "C to 4 Al; C to 3 Al and 2 Cu"}}, "at_the_top": {"bonds_to_the_slab_Å": {"C1–Al(s)": [1.99, 2.02, 2.03, 2.04], "C2–Al(s)": [1.95, 1.96, 2.2], "C2–Cu(s)": [2.05, 2.2]}, "bader_charge_e": -4.21, "bader_charges_e": {"C1": -2.32, "C2": -1.9}, "work_function_eV": {"clean": 4.6, "with_it": 4.45}, "d_band_centre_of_the_bonded_atoms_when_clean_eV": -3.54, "largest_move_of_a_slab_atom_Å": 0.94, "wavenumbers_cm-1": "118i 375 385 414 607 684", "structure_Å": "C1 0.00 0.00 0.00; C2 0.20 -2.10 -0.38; Al(s) 0.76 -0.54 -1.82; Al(s) -1.47 1.24 -0.62; Al(s) 1.28 1.52 0.04; Al(s) -1.45 -1.36 0.38; Cu(s) -0.39 -2.71 -2.25; Al(s) 2.00 -2.83 -0.27; Cu(s) -0.24 -4.26 -0.32"}}, "doubts": ["Some of these results are doubtful; see the notes after them."], "notes_on_the_results": {"doubts": ["C2* moves an atom of the slab by 0.76 Å, so it doesn't simply lie on the face as that was cut.", "C* moves an atom of the slab by 0.9 Å, so it doesn't simply lie on the face as that was cut.", "The top moves an atom of the slab by 0.94 Å, so it doesn't simply lie on the face as that was cut."]}, "run_times": ["a search for a fragment's poses with the learned potential PET-MAD (74 atoms): 202 s on 16 vCPUs (Intel Xeon).", "a search for a step's saddles with the learned potential PET-MAD (74 atoms): 653 s on 16 vCPUs (Intel Xeon).", "rev-vdW-DF2 search for a saddle and its ends in our DFT code, with the learned potential PET-MAD choosing the steps (74 atoms): 436 s on 16 vCPUs (AMD EPYC).", "rev-vdW-DF2 relaxation of a slab in our DFT code (72 atoms): 53 s on 16 vCPUs (Intel Xeon).", "rev-vdW-DF2 single point on a slab in our DFT code, with a search for lower electronic states, 3 runs (72 to 74 atoms): 13 to 301 s each on 16 vCPUs (AMD EPYC, Intel Xeon).", "r²SCAN+rVV10 single point on a slab in our DFT code, with a search for lower electronic states, 2 runs (72 to 74 atoms): 148 to 281 s each on 16 vCPUs (Intel Xeon).", "optB88-vdW single point on a slab in our DFT code, with a search for lower electronic states, 2 runs (72 to 74 atoms): 34 to 76 s each on 16 vCPUs (AMD EPYC, Intel Xeon).", "RPBE single point on a slab in our DFT code, with a search for lower electronic states, 2 runs (72 to 74 atoms): 50 to 85 s each on 16 vCPUs (Intel Xeon).", "searches for saddles and their ends with a learned potential, and not DFT (74 atoms): 21 s on one shared H100.", "rev-vdW-DF2 force constants of an adsorbate by finite differences in our DFT code (74 atoms): 134 s on 16 vCPUs (AMD EPYC)."]}